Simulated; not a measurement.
{"material": "amorphous SiO₂/largely crystalline HfO₂ with an oxide layer of 75% Dy and 25% Zr", "family": "dipole layers between amorphous silica and largely crystalline hafnia", "design": {"dopant": "Dy", "codopant": "Zr", "share": 25}, "added_cations_1e14_per_cm2": {"Dy": 5.44, "Zr": 1.81}, "method": "Learned potentials made this structure. NEP89 quenched the two films, and PET-MAD relaxed them, and then, with every mass set to 25 u, melted the middle of the stack at 5000 K, held it at 3200 K for 4.5 ps, cooled it to 1400 K in 9 ps and then to 100 K, and relaxed it. r²SCAN in our DFT code at 500 eV (PAW, Γ point, dipole correction) then relaxed it for up to 12 steps, towards 0.12 eV/Å. Atoms tagged 0 stayed where the potentials put them, and those tagged 2 moved as one body. The undoped stacks' and crystalline oxides' values were calculated beforehand in our DFT code, with the same PAW files. A threshold shift is the vacuum step of a blank, which is the same stack with a layer of HfO₂, less this stack's. The learned potential is poor for open 4f shells, so it melted Y in place of Dy, and only the DFT relaxation tells the two apart. There Dy is trivalent, with its 4f electrons held in the core, so their levels are left out of the gap.", "check_against_measurements": "This method missed its check: for six elements, differences between mean shifts were 0.32 V off, where 0.25 was allowed and predicting no change gives 0.44. That supports a large change's direction, and not its size. The other quantities are unchecked. Measured with Dy alone, in other stacks: about −0.25 V from a 1 nm cap, of which an unknown share reached the interface (Van Elshocht et al., Journal of Vacuum Science and Technology B 27, 209, 2009). No measured shift was compared for Zr.", "limits": "There is no silicon channel, gate metal or fixed charge, and the layer was put at the interface by hand. The potentials have no explicit long-range electrostatics. PET-MAD's energies favour large dipoles more than r²SCAN's do, so it probably exaggerates differences between layers. The slab's free faces can set its gap. The melt's height is fixed by an assumed volume for each oxide, which the added thickness mostly repeats.", "note": "This is one small glass. Its step scatters from glass to glass by 0.6 to 1.2 V, depending on the layer, so only the mean of many is a prediction. A state's shares are as our DFT code divides it among the atoms, and another division would give other shares.", "caution": "Some of these results are doubtful; see the notes after them.", "zero_of_the_shifts": "The blank only adds HfO₂ to HfO₂, which should shift nothing, yet its vacuum step lies 0.26 ± 0.05 V from that of the stack with no layer, for an unknown cause. So the zero of these shifts is unsure by about that much, and those from the blank were mostly more negative than the measured ones.", "threshold_shift_of_all_cells_V": {"mean": -0.361, "standard_error": 0.074, "cells": 127, "mean_from_the_stack_with_no_layer": -0.1}, "r2SCAN": {"vacuum_step_hafnia_less_silica_eV": -2.393, "slab_gap_eV": 3.79, "highest_filled_state_shares": {"Si": 0.03, "O": 0.95, "Hf": 0.0, "Dy": 0.02, "Zr": 0.0}, "lowest_empty_state_shares": {"Si": 0.0, "O": 0.4, "Hf": 0.52, "Dy": 0.01, "Zr": 0.06}, "threshold_shift_V": 0.974, "largest_force_left_eV_per_angstrom": 0.052, "dopants": {"Dy": {"effective_coordination_number": 4.94, "oxygen_bond_angstrom": 2.261, "share_of_its_oxygens_on_Si": 0.56, "share_of_its_oxygens_on_Hf": 0.44}, "Zr": {"effective_coordination_number": 5.45, "oxygen_bond_angstrom": 2.078, "share_of_its_oxygens_on_Si": 0.42, "share_of_its_oxygens_on_Hf": 0.58}}, "Si_O_Si_bridges": 41, "oxygens_on_one_Si": 15, "O_O_bonds": 0}, "structure_from_the_learned_potentials": {"cell_angstrom": [10.5, 10.5, 29.0], "elements": "Si O O Si Si Si Si O O Si Si O Si O O O O O O Si O O Si O O O O Si O Si O Si O O O O O O Si O O O Si O Si O Si Si O Si O Si Si O O Si O O O O O O O Si O Si O O O O O O O O O Hf Hf Hf O O O Hf O Hf O Hf O Hf Hf Hf O O O Hf O O Hf Hf O O Hf Hf O O O Hf O O Hf O O Hf O O O O O Hf Hf O O Hf O O Hf O O Hf Hf O O O O O O O O O O O Hf O O O Dy O O O Dy O O Dy O O Dy Zr O Dy Zr Dy O O O O O", "tags": "000110000011010101110110011001011111011101001111100011011110010010101010121212222212222122112112112121211122111211212122112212222111211211211122111111111111111111111", "positions_angstrom": [[0.76, 0.581, 5.87], [4.452, 4.374, 8.036], [8.65, 3.185, 6.759], [3.561, 3.834, 13.725], [8.651, 3.927, 10.253], [4.683, 7.5, 6.569], [5.706, 1.906, 5.962], [0.191, 9.733, 6.577], [2.17, 0.05, 5.217], [8.631, 1.666, 6.17], [6.585, 6.341, 10.482], [5.073, 6.288, 9.877], [9.533, 9.768, 7.719], [7.859, 6.447, 17.616], [4.379, 6.017, 5.957], [9.725, 3.757, 11.457], [1.183, 1.844, 6.795], [10.39, 1.171, 11.231], [7.46, 4.997, 10.68], [7.212, 1.703, 11.464], [5.341, 3.475, 5.698], [5.67, 9.953, 8.978], [6.099, 3.516, 15.341], [3.704, 10.429, 7.472], [3.813, 7.754, 7.925], [3.299, 2.687, 12.642], [6.372, 7.331, 11.788], [9.352, 4.511, 7.363], [2.787, 3.875, 6.059], [9.838, 2.32, 12.231], [4.206, 8.718, 5.579], [8.055, 1.26, 16.09], [10.101, 9.908, 9.251], [8.307, 1.916, 12.673], [7.88, 2.478, 10.156], [4.14, 0.477, 12.03], [7.197, 1.58, 5.42], [7.032, 0.097, 11.465], [3.276, 4.221, 9.174], [4.387, 5.159, 13.268], [8.646, 0.603, 7.412], [3.851, 3.652, 10.528], [1.56, 3.396, 7.006], [2.054, 3.38, 8.552], [3.68, 6.942, 9.343], [2.288, 4.224, 14.652], [2.128, 8.297, 11.768], [4.117, 10.106, 13.384], [3.255, 7.965, 10.555], [7.62, 7.162, 7.718], [9.89, 1.242, 5.177], [4.726, 0.668, 8.503], [4.204, 2.186, 11.298], [8.132, 10.41, 15.174], [8.622, 8.436, 7.715], [10.341, 10.08, 10.859], [7.353, 7.115, 9.304], [4.067, 1.336, 9.817], [5.785, 2.414, 11.711], [9.582, 4.357, 8.959], [0.354, 4.46, 6.728], [1.367, 9.552, 11.154], [4.675, 0.869, 5.243], [4.265, 4.461, 6.412], [9.382, 9.268, 11.858], [3.661, 10.243, 5.847], [2.636, 5.733, 9.319], [8.454, 5.859, 7.134], [1.296, 7.206, 12.557], [5.608, 1.663, 7.579], [5.539, 9.291, 13.44], [6.298, 7.531, 6.831], [3.589, 0.16, 14.751], [6.752, 1.711, 23.821], [3.326, 6.921, 15.13], [5.314, 1.71, 22.295], [8.946, 10.423, 19.698], [0.07, 5.205, 22.291], [6.426, 10.459, 22.008], [9.197, 5.204, 23.759], [3.9, 6.965, 21.816], [0.064, 1.709, 22.292], [8.054, 8.743, 19.031], [5.312, 8.711, 22.301], [3.898, 10.463, 21.813], [7.9, 10.458, 23.393], [9.159, 3.45, 21.808], [3.826, 7.07, 19.712], [7.902, 6.957, 23.393], [7.903, 3.454, 23.391], [7.907, 0.59, 17.611], [2.706, 4.345, 17.589], [3.941, 8.715, 23.773], [0.454, 3.304, 15.27], [2.552, 1.957, 19.447], [9.152, 6.96, 21.809], [3.823, 10.404, 19.621], [0.963, 1.559, 18.296], [1.5, 8.71, 23.82], [0.084, 3.511, 18.241], [2.65, 6.96, 23.398], [9.03, 3.47, 19.7], [6.435, 3.458, 22.0], [10.306, 1.674, 20.073], [7.648, 3.471, 18.203], [3.708, 3.58, 19.736], [1.186, 3.457, 22.0], [6.758, 5.206, 23.821], [1.174, 8.693, 18.321], [7.788, 1.628, 20.019], [5.115, 5.246, 20.164], [2.651, 3.457, 23.394], [6.55, 2.068, 16.085], [4.949, 0.417, 17.982], [1.179, 6.959, 22.007], [5.025, 8.745, 20.13], [1.177, 10.46, 22.007], [8.914, 6.997, 19.628], [2.647, 10.461, 23.397], [9.193, 8.709, 23.764], [10.312, 5.17, 20.172], [3.784, 5.76, 16.657], [3.942, 1.71, 23.769], [3.908, 3.456, 21.812], [6.455, 5.16, 18.473], [6.427, 6.96, 22.01], [1.506, 5.207, 23.82], [0.064, 8.71, 22.293], [5.318, 5.207, 22.296], [0.6, 8.552, 16.344], [10.29, 10.334, 18.131], [10.34, 8.74, 20.159], [9.149, 10.46, 21.806], [5.089, 3.396, 18.304], [5.02, 1.671, 20.215], [6.753, 8.709, 23.823], [2.379, 10.43, 17.993], [9.287, 2.255, 15.942], [1.5, 1.713, 23.822], [7.821, 5.281, 19.972], [1.129, 5.292, 18.575], [10.409, 6.946, 18.292], [3.946, 5.208, 23.765], [9.192, 1.704, 23.766], [8.924, 8.872, 16.671], [6.376, 7.085, 14.715], [10.298, 5.214, 15.445], [1.581, 2.041, 16.433], [8.034, 5.816, 15.456], [4.959, 6.602, 18.034], [9.049, 7.714, 14.753], [0.823, 7.078, 14.692], [0.255, 2.522, 13.523], [2.53, 5.275, 20.009], [5.388, 9.369, 10.889], [6.379, 1.79, 18.58], [2.57, 8.686, 19.814], [3.663, 1.34, 16.404], [4.839, 7.087, 13.655], [7.857, 9.113, 13.289], [5.76, 4.817, 16.341], [4.584, 3.063, 14.876], [2.445, 6.92, 17.916], [7.266, 4.049, 14.44], [3.263, 8.734, 12.923]]}, "structure_after_r2SCAN": {"cell_angstrom": [10.5, 10.5, 29.0], "elements": "Si O O Si Si Si Si O O Si Si O Si O O O O O O Si O O Si O O O O Si O Si O Si O O O O O O Si O O O Si O Si O Si Si O Si O Si Si O O Si O O O O O O O Si O Si O O O O O O O O O Hf Hf Hf O O O Hf O Hf O Hf O Hf Hf Hf O O O Hf O O Hf Hf O O Hf Hf O O O Hf O O Hf O O Hf O O O O O Hf Hf O O Hf O O Hf O O Hf Hf O O O O O O O O O O O Hf O O O Dy O O O Dy O O Dy O O Dy Zr O Dy Zr Dy O O O O O", "tags": "000110000011010101110110011001011111011101001111100011011110010010101010121212222212222122112112112121211122111211212122112212222111211211211122111111111111111111111", "positions_angstrom": [[0.76, 0.581, 5.87], [4.452, 4.374, 8.036], [8.65, 3.185, 6.759], [3.961, 3.897, 13.689], [8.713, 3.919, 10.259], [4.683, 7.5, 6.569], [5.706, 1.906, 5.962], [0.191, 9.733, 6.577], [2.17, 0.05, 5.217], [8.631, 1.666, 6.17], [6.619, 6.286, 10.432], [5.131, 6.212, 9.804], [9.533, 9.768, 7.719], [8.345, 6.633, 17.433], [4.379, 6.017, 5.957], [9.812, 3.788, 11.446], [1.183, 1.844, 6.795], [10.56, 1.185, 11.212], [7.5, 4.961, 10.681], [7.379, 1.674, 11.459], [5.341, 3.475, 5.698], [5.709, 9.959, 8.923], [6.586, 3.604, 15.207], [3.704, 10.429, 7.472], [3.813, 7.754, 7.925], [3.567, 2.708, 12.702], [6.412, 7.322, 11.694], [9.352, 4.511, 7.363], [2.787, 3.875, 6.059], [10.011, 2.35, 12.196], [4.206, 8.718, 5.579], [8.509, 1.314, 15.997], [10.152, 9.919, 9.232], [8.493, 1.894, 12.665], [8.025, 2.439, 10.149], [4.307, 0.473, 12.011], [7.197, 1.58, 5.42], [7.21, 0.072, 11.463], [3.286, 4.212, 9.182], [4.785, 5.19, 13.179], [8.646, 0.603, 7.412], [3.892, 3.626, 10.526], [1.56, 3.396, 7.006], [2.054, 3.38, 8.552], [3.745, 6.925, 9.337], [2.739, 4.332, 14.672], [2.303, 8.332, 11.73], [4.291, 10.108, 13.363], [3.454, 7.977, 10.568], [7.62, 7.162, 7.718], [9.89, 1.242, 5.177], [4.726, 0.668, 8.503], [4.346, 2.179, 11.286], [8.523, 10.445, 15.112], [8.622, 8.436, 7.715], [10.49, 10.093, 10.817], [7.391, 7.11, 9.303], [4.115, 1.329, 9.829], [5.944, 2.391, 11.661], [9.582, 4.357, 8.959], [0.354, 4.46, 6.728], [1.525, 9.557, 11.071], [4.675, 0.869, 5.243], [4.265, 4.461, 6.412], [9.57, 9.27, 11.84], [3.661, 10.243, 5.847], [2.674, 5.737, 9.373], [8.454, 5.859, 7.134], [1.5, 7.185, 12.469], [5.608, 1.663, 7.579], [5.718, 9.295, 13.404], [6.298, 7.531, 6.831], [3.884, 0.218, 14.747], [7.305, 1.865, 23.682], [3.796, 6.983, 15.057], [5.867, 1.864, 22.156], [9.475, 10.571, 19.561], [0.623, 5.359, 22.152], [6.98, 10.613, 21.869], [9.75, 5.358, 23.62], [4.454, 7.119, 21.676], [0.617, 1.863, 22.153], [8.579, 8.871, 18.96], [5.865, 8.865, 22.161], [4.452, 10.617, 21.673], [8.453, 10.612, 23.254], [9.712, 3.604, 21.668], [4.366, 7.199, 19.569], [8.455, 7.112, 23.254], [8.456, 3.609, 23.252], [8.388, 0.678, 17.528], [3.251, 4.394, 17.585], [4.494, 8.869, 23.634], [0.863, 3.37, 15.165], [3.106, 2.075, 19.334], [9.706, 7.114, 21.669], [4.36, 10.54, 19.482], [1.496, 1.685, 18.186], [2.053, 8.864, 23.681], [0.6, 3.649, 18.123], [3.203, 7.114, 23.258], [9.554, 3.61, 19.558], [6.988, 3.612, 21.86], [10.848, 1.815, 19.948], [8.186, 3.624, 18.058], [4.239, 3.733, 19.582], [1.739, 3.611, 21.861], [7.311, 5.36, 23.681], [1.695, 8.833, 18.162], [8.336, 1.796, 19.887], [5.667, 5.39, 20.022], [3.204, 3.612, 23.255], [7.036, 2.172, 15.989], [5.468, 0.558, 17.86], [1.732, 7.114, 21.868], [5.566, 8.882, 19.994], [1.73, 10.615, 21.867], [9.456, 7.147, 19.53], [3.2, 10.615, 23.258], [9.746, 8.864, 23.624], [10.848, 5.318, 20.053], [4.259, 5.807, 16.549], [4.496, 1.864, 23.63], [4.461, 3.61, 21.672], [6.998, 5.316, 18.317], [6.98, 7.115, 21.87], [2.059, 5.361, 23.681], [0.617, 8.864, 22.154], [5.872, 5.361, 22.157], [1.078, 8.659, 16.23], [10.809, 10.473, 17.998], [10.892, 8.894, 20.023], [9.702, 10.614, 21.667], [5.636, 3.545, 18.164], [5.576, 1.815, 20.08], [7.306, 8.863, 23.684], [2.894, 10.572, 17.878], [9.757, 2.287, 15.865], [2.053, 1.867, 23.682], [8.361, 5.437, 19.819], [1.649, 5.425, 18.481], [10.916, 7.075, 18.175], [4.499, 5.363, 23.626], [9.746, 1.858, 23.626], [9.389, 8.913, 16.597], [6.905, 7.206, 14.437], [10.722, 5.273, 15.371], [2.056, 2.164, 16.326], [8.491, 5.904, 15.294], [5.458, 6.699, 17.878], [9.516, 7.792, 14.703], [1.236, 7.136, 14.612], [0.512, 2.624, 13.424], [3.062, 5.437, 19.916], [5.569, 9.372, 10.836], [6.902, 1.939, 18.456], [3.117, 8.799, 19.637], [4.144, 1.482, 16.314], [5.227, 7.14, 13.55], [8.095, 9.126, 13.31], [6.285, 4.935, 16.181], [5.048, 3.148, 14.804], [2.94, 6.995, 17.757], [7.739, 4.111, 14.276], [3.366, 8.782, 12.952]]}, "notes_on_the_results": {"known_limit": "Where our DFT code holds a lanthanide's 4f shell in the core, it uses pslibrary's PAW files with an added f projector. That projector was set by agreement with VASP, so a repeat in VASP isn't wholly independent. "}, "run_times": ["melt and quench of 2 cells with the learned potential PET-MAD, 64 runs (165 atoms): 3,005 to 5,240 s each on 4 vCPUs (AMD EPYC).", "r²SCAN relaxation in our DFT code, 128 runs (165 atoms): 149 to 958 s each on 16 vCPUs (AMD EPYC, Intel Xeon).", "HSE06 single point in our DFT code, 4 runs (165 atoms): 611 to 1,019 s each on 16 vCPUs (AMD EPYC, Intel Xeon)."]}